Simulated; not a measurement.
{"formula": "BaPdCuP2", "space_group": "I-4m2", "property": "relaxed structure and formation energy", "method": {"name": "r²SCAN", "program": "dft", "known_error": "On compounds other than oxides and halides in our tests, it missed measured formation enthalpies by 0.06 eV per atom and volumes by 1.6% on average. Its competing phases and elements may have used any of our builds. Put on one zero, their energies agreed within 0.13 meV per atom in nine of ten, but about one magnetic run in fifty ended in another state."}, "notes": ["A learned potential took the relaxation's first steps, and DFT finished it. No distortion of lower symmetry was looked for, except any that an order of spins or orbitals brings, so the crystal may be unstable against one.", "The hull is built from a list of measured and predicted phases of these elements, in the same method. Most of those were relaxed by a learned potential and then loosely by DFT, which in a few left the potential's cell as it was.", "In our tests the cohesive energies of 22 transition metals missed by 0.4 eV per atom on average, and a compound carries its elements' errors in proportion.", "The states at the Fermi level are averaged over about 0.1 eV.", "Our list of phases has no other structure of this formula, so none was compared."], "structure": {"cell": {"a": 4.328, "c": 9.898}, "sites": [["Ba", "2a", 0, 0, 0], ["Pd", "2c", 0, 0.5, 0.25], ["Cu", "2d", 0, 0.5, 0.75], ["P", "4e", 0, 0, 0.3793]], "relaxed_in": "r²SCAN", "before_relaxation": {"source": "a calculated one from the Alexandria database", "space_group": "I-4m2", "cell": {"a": 4.351, "c": 9.993}, "sites": [["Ba", "2a", 0, 0, 0], ["Pd", "2c", 0, 0.5, 0.25], ["Cu", "2d", 0, 0.5, 0.75], ["P", "4e", 0, 0, 0.3784]]}}, "values": {"formation_energy_eV_per_atom": -0.706, "energy_above_hull_meV_per_atom": 89, "cohesive_energy_eV_per_atom": 4.07, "band_gap_eV": 0.0, "states_at_fermi_level_per_eV_per_atom": 0.27, "unenhanced_sommerfeld_coefficient_mJ_per_K2_per_mol_of_atoms": 0.64, "density_g_per_cm3": 6.61, "volume_Å3_per_atom": 18.54, "magnetic_order": "none", "dimensions_of_bonding": 3, "is_polar": false, "nearest_neighbours_Å": {"P–P": 2.39, "Cu–P": 2.51, "Pd–P": 2.51, "Ba–P": 3.29}, "neighbours": {"Ba": "8 P at 3.29 Å, 4 Pd at 3.29 Å and 4 Cu at 3.29 Å [2 more P at 3.75 Å]", "Pd": "4 P at 2.51 Å and 4 Cu at 3.06 Å [PdP₄ tetrahedron, angles 105 to 119°]", "Cu": "4 P at 2.51 Å and 4 Pd at 3.06 Å [CuP₄ tetrahedron, angles 105 to 119°]", "P": "1 P at 2.39 Å, 2 Pd at 2.51 Å, 2 Cu at 2.51 Å and 4 Ba at 3.29 Å"}, "lowest_mixture_of_other_formulas": [{"formula": "BaPdP2", "space_group": "Cmcm", "share_of_atoms": 0.4, "formation_energy_eV_per_atom": -0.993, "structure_is_from": "our own calculations"}, {"formula": "BaCu4P2", "space_group": "Cmmm", "share_of_atoms": 0.35, "formation_energy_eV_per_atom": -0.491, "structure_is_from": "OQMD"}, {"formula": "BaPd2P2", "space_group": "P4/mmm", "share_of_atoms": 0.25, "formation_energy_eV_per_atom": -0.903, "structure_is_from": "the Materials Project"}], "energy_above_that_mixture_meV_per_atom": 89}, "notes_on_the_results": {"notes": ["Through its 8 P, Ba shares faces with 4 Ba, edges with 4 Ba, 4 Pd and 4 Cu, and corners with 8 Pd and 8 Cu. Through its 4 P, Pd shares edges with 4 Ba and 4 Cu, and corners with 8 Ba and 4 Pd (Pd–P–Pd 119°). Through its 4 P, Cu shares edges with 4 Ba and 4 Pd, and corners with 8 Ba and 4 Cu (Cu–P–Cu 119°).", "The formation energy is relative to bcc Ba, fcc Pd (ferromagnetic in r²SCAN, unlike the real metal; the moments lower that metal by about 10 meV per Pd atom), fcc Cu and black P (measured enthalpies usually start from red P or else from white P, which lies higher).", "No lower state came from starting with parallel spins."]}, "run_times": {"relaxation_and_ground_state": ["The learned potential PET-MAD, first guess at the structure, which DFT may not use (5 atoms): 12 s on 4 vCPUs (AMD EPYC).", "r²SCAN single point, 5 runs (5 atoms): from 6 s (400 k-points, light settings) to 14 s (972 k-points) on 4 vCPUs (AMD EPYC), summing to 50 s.", "r²SCAN relaxation (5 atoms, 400 k-points, 5 steps): 14 s on 4 vCPUs (AMD EPYC).", "r²SCAN single point with band energies (5 atoms, 512 k-points, bands at 210 k-points): 19 s on 4 vCPUs (AMD EPYC).", "Together these used 6.3 vCPU-minutes."]}}